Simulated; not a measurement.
{"formula": "NdAuSn", "space_group": "P6_3mc", "property": "surface energy and work function", "of": {"face": "(1 0 -1 2)", "terminations": ["half a plane of Au, with Sn at 0.52 Å and 2 Nd at 0.84 Å beneath it as cut", "half a plane of Au, with Sn at 1.36 Å beneath it as cut"]}, "method": {"name": "r²SCAN on a slab", "program": "our DFT code", "known_error": "In our r²SCAN tests, work functions were 0.2 eV too low on average and up to 0.7 (37 faces of 16 crystals), and five elements' mean surface energies within 21% of measurement; compounds' are untested."}, "notes": ["The surface stress is rough: in our test on one face of a metal, it went from 0.8 to 1.9 N/m with the mesh and the thickness.", "The cut leaves half of one plane on each side, and a face that ends in a whole plane can have very different values.", "The cut breaks 13.1 Nd–Au (3.08 to 3.67 Å), 11.2 Nd–Sn (3.24 to 3.46 Å), 7.5 Au–Sn (2.83 to 3.14 Å) and 3.7 Nd–Nd (3.86 Å) bonds per nm², for the two new faces together.", "The slab's two sides differ, so its energy and stress are their means, and any pair of numbers is in the order of the terminations.", "The slab is bare and stoichiometric. A learned potential (PET-OMat) chose its cut and starting positions, from which r²SCAN relaxed it, with its middle held. A reconstruction may have been missed, and no other thickness was tried.", "The values leave out spin–orbit coupling.", "The remaining notes are on the crystal's structure and ground state.", "Nd is calculated as trivalent, with its 4f electrons held in the core, so their moment and levels are left out. Its PAW file is pslibrary's, regenerated with an added f projector that was set by agreement with VASP.", "The ground state's values with spin–orbit coupling are our DFT code's without it, plus the changes that VASP finds in r²SCAN, since our DFT code can't add it with our PAW files that hold 4f electrons in the core."], "structure": {"cell": {"a": 4.741, "c": 7.71}, "sites": [["Nd", "2a", 0, 0, 0], ["Au", "2b", "1/3", "2/3", 0.1832], ["Sn", "2b", "1/3", "2/3", 0.7753]], "relaxed_in": "r²SCAN", "starting_structure": "a calculated one from the Materials Project", "slab": {"atoms": 60, "thickness_A": 14.1, "surface_cell": {"a": 9.48, "b": 11.26, "gamma": 90.0}}}, "values": {"mean_surface_energy_J_per_m2": 1.04, "work_function_eV": [3.37, 4.05], "mean_tensile_surface_stress_averaged_over_directions_N_per_m": 0.7, "outer_atoms_move_out_from_slab_middle_A": [{"Au": -0.67}, {"Au": -0.69}]}, "ground_state": {"method": "r²SCAN", "program": "our DFT code", "energy_above_hull_meV_per_atom": 22, "magnetic_order_without_4f_moments": "none"}, "notes_on_the_results": {"notes": ["Another cut of this face gives 1.0 J/m², as the mean of its two sides.", "The remaining notes are on the crystal's structure and ground state.", "The crystal lies 22 meV per atom above another structure of this formula, one built by analogy with a form of SmAuSn, in space group F-43m."]}, "run_times": {"this_property": ["The learned potential PET-OMat, first guess at the structure, which DFT may not use (6 atoms): 10 s on 4 vCPUs (AMD EPYC).", "The learned potential PET-OMat, screening and relaxations of candidate slabs, 3 runs (at most 112 atoms): from 26 s (1 face) to 2.5 min (12 faces) on 16 vCPUs (Intel Xeon), summing to 3.5 min.", "Our DFT code, r²SCAN relaxation in a fixed cell, 6 runs (cell with vacuum): from 15 s (12 atoms, 64 k-points, 4 steps) to 4.6 min (60 atoms, 16 k-points, 6 steps) on 16 vCPUs (AMD EPYC), summing to 9.8 min.", "Our DFT code, r²SCAN single point, 7 runs: from 35 s (12 atoms, 756 k-points) to 4.0 min (60 atoms, 30 k-points, cell with vacuum) on 16 vCPUs (AMD EPYC), summing to 10 min.", "Our DFT code, r²SCAN single point, 4 runs: from 24 s (6 atoms, 1,296 k-points) to 83 s (6 atoms, 1,536 k-points) on 4 vCPUs (AMD EPYC), summing to 3.8 min.", "Together these used 6.5 vCPU-hours.", "These runs were for 6 cuts of its faces together."]}}